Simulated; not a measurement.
{"formula": "Ag2GeTeS2", "space_group": "Imm2", "property": "point defect", "of": {"defect": "interstitial H"}, "method": {"name": "HSE06 supercell at one k-point, with the atoms held where r²SCAN+rVV10 left them after a search in PBEsol, and corrected for its size", "program": "VASP 6.6.1, with our DFT code for the band gap and the permittivities, our DFT code for the step to the valence-band top, and pydefect 0.10.1 for the correction", "known_error": "Hydrogen's levels were 0.09 eV from measured ones on average in eight semiconductors. Any check of this hybrid's levels against measurement, here or in the notes, used r²SCAN's step from the supercell's highest filled level to the valence-band top. None was repeated with the hybrid's own step, which is used here. That step is calculated in our DFT code, and is taken to be the same in VASP."}, "notes": ["Only its likeliest places were calculated, so a lower one may have been missed. Only the nearest neighbours are listed, so longer bonds may be left out.", "The remaining notes are on the crystal's structure and ground state.", "r²SCAN+rVV10 puts Cu's and Ag's filled d levels too high, so such a compound's gap is typically 0.6 to 1.1 eV too narrow, and can close."], "caution": "Some of these results are doubtful; see the notes after them.", "structure": {"cell": {"a": 4.113, "b": 11.938, "c": 6.065}, "sites": [["Ag", "4d", 0, 0.3204, 0], ["Ge", "2a", 0, 0, 0.0779], ["Te", "2b", 0, 0.5, 0.3006], ["S", "4d", 0, 0.1577, 0.2643]], "relaxed_in": "r²SCAN+rVV10", "starting_structure": "a calculated one, made by putting other elements into a structure from the Materials Project or the Crystallography Open Database and relaxing it with the learned potential PET-OMat"}, "values": {"host_band_gap_eV": 0.98, "stable_charges": [1, -1], "further_charges_may_be_stable": true, "transition_levels": [{"charges": "+1/-1", "above_valence_band_eV": 0.88, "below_conduction_band_eV": 0.1}]}, "ground_state": {"method": "r²SCAN+rVV10", "program": "our DFT code", "energy_above_hull_meV_per_atom": 37, "magnetic_order": "none"}, "notes_on_the_results": {"notes": ["Charges from +1 to −1 were calculated, in a supercell of 48 atoms whose images lie 10.2 Å apart. There, at one mean-value k-point, away from Γ, VASP relaxed 13 defect structures with PBEsol, and then, with r²SCAN+rVV10, the best at each charge that the defect held. A relaxation stops, often at its first step in the second functional, once it is predicted to gain under 4 meV more in the first or 8 meV in the second, and that gain is counted. One that runs out of steps may have up to 50 meV left. The size correction (after Kumagai and Oba) uses a static permittivity of 9.9 to 12.3 by axis, from our DFT code's perturbation theory with r²SCAN. That functional gives this crystal a direct gap of only 0.42 eV, so the permittivity is a rough one, from a coarse k-mesh that avoids the points of high symmetry.", "VASP then ran HSE06 on three of the defect's structures and on the perfect cell, with the atoms held. Those are the states that were stable in r²SCAN or might become so, and the hybrid hasn't tested any other charge. The valence-band top is the perfect cell's highest level, moved by HSE06's own step from its k-point to the true top, and the gap of 1.0 eV is HSE06's by our DFT code. These values leave out spin–orbit coupling, which hardly changes the ground state's gap. The step from the perfect cell's highest filled level to the valence-band top is 0.41 eV, by two HSE06 runs in our DFT code on r²SCAN+rVV10's structures: the perfect supercell at its one k-point, and the crystal's own cell on a k-mesh. Having only one k-point shifts that level, usually downwards through the exact exchange, and counting the step from it cancels that error.", "As the Fermi level rises through the gap, the defect's charge goes from +1 to −1. (+1/−1) lies 0.88 eV above the valence-band top and 0.10 eV below the conduction-band bottom. It takes more than one electron at once, but there the charge 0 lies 0.09 eV higher by a hydrogen-like estimate, so near that a negative U isn't shown.", "Counting from the valence-band top, the study from r²SCAN+rVV10's energies, in the same gap, has (+1/−1) at 0.82 eV.", "At a charge of +1, it has 1 S at 1.37 Å, and one Ag atom has moved 0.9 Å away from it. At a charge of −1, it has 1 Ge at 1.56 Å, and one Ge atom has moved 0.9 Å towards it.", "The level (+1/−1) lies so near the conduction-band bottom that the charge −1 may not be stable."]}, "run_times": {"this_property": ["Our DFT code, r²SCAN single point, 2 runs (6 atoms): 9 s (64 k-points) and 15 s (240 k-points) on 4 vCPUs (AMD EPYC).", "Our DFT code, r²SCAN single point with band energies, 2 runs (6 atoms, 144 k-points): 9 s (bands at 4 k-points) and 29 s (bands at 162 k-points) on 4 vCPUs (AMD EPYC).", "Our DFT code, HSE06 single point with band energies (6 atoms, 135 k-points, bands at 1 k-point): 70 s on 16 vCPUs (AMD EPYC).", "Our DFT code, HSE06 single point (6 atoms, 135 k-points): 60 s on 16 vCPUs (AMD EPYC).", "Our DFT code, r²SCAN single point with band energies (6 atoms, 135 k-points, bands at 4 k-points): 11 s on 4 vCPUs (Intel Xeon 6975P-C).", "Our DFT code, r²SCAN DFPT permittivity and Born charges with their ground state (6 atoms, 48 k-points): 1.7 min on 4 vCPUs (AMD EPYC).", "Our DFT code, r²SCAN DFPT Γ-point phonons with their ground state (6 atoms, 48 k-points): 5.9 min on 4 vCPUs (AMD EPYC 9R45).", "pydefect, finite-size charge corrections, 20 runs: 2 to 4 s each on 4 vCPUs, summing to 47 s.", "Our DFT code, HSE06 single point of the perfect supercell for the step to the valence-band top (48 atoms, 1 k-point): 13 s on 16 vCPUs (Intel Xeon).", "Our DFT code, HSE06 single point with band edges for the step to the valence-band top (6 atoms, 175 k-points): 13 s on 16 vCPUs (Intel Xeon).", "Its runs, timed or not, include those on the perfect crystal, and the semilocal search for the defect's structures."]}}